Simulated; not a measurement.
{"formula": "V12Al3Ge", "space_group": "Pmmm", "property": "orbital make-up of the electronic states", "method": {"name": "r²SCAN, with Löwdin's projections of the states", "program": "our DFT code", "known_error": "In our tests on 61 crystals, our DFT code and VASP agreed within 0.05 eV on a centre and 1 point on a share nine times in ten, but another choice of orbitals often changes a share by 10 to 60% of itself, and typically moves a centre by 0.1 eV, or by 0.3 for an early metal's d and 0.7 for a metal's p."}, "notes": ["Our DFT code projects the states on free atoms' orbitals, made orthogonal by Löwdin's method, and our own script averages over energy, so counts and shares are approximate.", "A shell's centre is the mean energy of the middle 80% of its filled states, over all its element's atoms, and its marks are the means around their 10% and 90% points. Its count includes its share of the bonds, so a formally empty shell has one too.", "Energies are from the Fermi level, and states are counted down to −17 eV. A shell may have gaps between its marks, so its centre is a mean and needn't be a level. Weight in a distant band can pull a mark far out, and the centre too.", "Densities of states are of both spins, and are converged to about 5%, except beside narrow peaks and in dips. Those at the Fermi level are averaged over about 0.1 eV, so beside a steep edge they take in its tail.", "The rest of the states lies in shells that aren't named, such as most elements' outer s, or in no orbital, as between the atoms. Most metals' empty p shells aren't projected on, so their neighbours' counts and shares take in part of that weight.", "The remaining notes are on the crystal's structure and ground state.", "r²SCAN can give a metal moments that are too large, or that the real one lacks, and can choose the wrong order."], "caution": "The crystal's structure or ground state is in some doubt; see the notes after the results.", "structure": {"cell": {"a": 4.787, "b": 4.79, "c": 9.639}, "sites": [["V", "2m", 0, 0.2495, 0], ["V", "2n", 0, 0.251, 0.5], ["V", "2s", 0.5, 0, 0.1272], ["V", "2s", 0.5, 0, 0.3745], ["V", "4x", 0.2521, 0.5, 0.2538], ["Al", "1f", 0.5, 0.5, 0], ["Al", "2q", 0, 0, 0.2523], ["Ge", "1h", 0.5, 0.5, 0.5]], "relaxed_in": "r²SCAN", "starting_structure": "a calculated one from the Alexandria database"}, "values": {"filled_shells": {"V 3d": {"electrons_per_atom": 4.0, "centre_eV": -1.49, "lower_mark_eV": -3.4, "upper_mark_eV": -0.3}, "Al 3p": {"electrons_per_atom": 2.6, "centre_eV": -2.65, "lower_mark_eV": -4.7, "upper_mark_eV": -0.9}, "Ge 4s": {"electrons_per_atom": 1.4, "centre_eV": -9.63, "lower_mark_eV": -10.2, "upper_mark_eV": -6.3}, "Ge 4p": {"electrons_per_atom": 3.3, "centre_eV": -3.62, "lower_mark_eV": -5.1, "upper_mark_eV": -1.5}}, "states_at_the_fermi_level_per_eV_per_atom": 1.06, "mean_states_per_eV_per_atom_in_ranges_from_the_fermi_level": {"−1.5 to 0 eV": 1.2, "−0.3 to 0 eV": 1.12, "0 to 0.3 eV": 1.25, "0 to 1.5 eV": 0.76}, "shares_at_the_fermi_level_percent": {"V 3d": 86, "Al 3p": 5, "Ge 4p": 1, "the rest": 8}, "states_at_the_fermi_level_per_eV_per_atom_of_its_element": {"V 3d": 1.21, "Al 3p": 0.29, "Ge 4s": 0.016, "Ge 4p": 0.15}}, "ground_state": {"method": "r²SCAN", "program": "our DFT code", "energy_above_hull_meV_per_atom": 78, "magnetic_order": "antiferromagnetic"}, "notes_on_the_results": {"notes": ["Within 1.5 eV of the Fermi level the density of states, per eV and atom and averaged over about 0.1 eV, is highest (1.51) at −1.45 eV. It stays above half of that from −2.33 to +0.33 eV, which reaches beyond those 1.5 eV. Within 1.5 eV of the Fermi level it is lowest (0.42) at +0.50 eV.", "The remaining notes are on the crystal's structure and ground state.", "In its magnetic order, a distortion strains the crystal by up to 0.5% and shifts atoms by up to 0.08 Å, which is averaged out in the structure that is given."]}, "run_times": {"this_property": ["Our DFT code, r²SCAN single point with density of states (16 atoms, 256 k-points, 1,372-point k-mesh for the density of states, spin-polarised): 6.0 min on 16 vCPUs (AMD EPYC)."]}}